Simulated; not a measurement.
{"formula": "Na2LiAlH6", "space_group": "Fm-3m", "property": "spin–orbit splittings at the band edges", "method": {"name": "r²SCAN with spin–orbit coupling", "program": "dft", "known_error": "In our tests on 11 semiconductors with no atom heavier than tellurium, r²SCAN's split-off energies were typically 5% under the measured ones (in Carrier and Wei, arXiv:cond-mat/0403409), while its gaps are usually too narrow, and its spin splittings have had only one test against measurement (Sakano et al., arXiv:1205.3005)."}, "notes": ["The bands, and so the gap, were made self-consistent with spin–orbit coupling, with no atom moved.", "The crystal has an inversion, which with time reversal keeps every level twofold, so no band's spins are split.", "The remaining notes are on the crystal's structure and ground state.", "The gap in r²SCAN is typically 20 to 30% too narrow, by our tests."], "structure": {"cell": {"a": 7.29}, "sites": [["Na", "8c", 0.25, 0.25, 0.25], ["Li", "4a", 0, 0, 0], ["Al", "4b", 0.5, 0.5, 0.5], ["H", "24e", 0.2617, 0, 0]], "relaxed_in": "r²SCAN", "starting_structure": "a calculated one from the Materials Project"}, "values": {"r²SCAN_gap_without_the_coupling_eV": 3.37, "r²SCAN_gap_with_the_coupling_eV": 3.37, "valence_top_at": "X", "conduction_bottom_at": "Γ", "valence_spin_splitting_meV": 0, "valence_spin_splitting_coefficient_α_eV_Å": 0, "conduction_spin_splitting_meV": 0, "conduction_spin_splitting_coefficient_α_eV_Å": 0}, "ground_state": {"method": "r²SCAN", "program": "dft", "energy_above_hull_meV_per_atom": 0, "magnetic_order": "none"}, "notes_on_the_results": {"notes": ["Without the coupling, neither edge is a threefold level that lies clear of the other bands, so no split-off energy is given."]}, "run_times": {"this_property": ["r²SCAN+SOC single point with band energies (10 atoms, 5×5×5 k-mesh, with a search for the band edges over many further k-points): 3 s on 16 vCPUs (AMD EPYC)."]}}